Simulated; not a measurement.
{"material": "amorphous SiO₂/largely crystalline HfO₂ with an oxide layer of 75% In and 25% Ti", "family": "dipole layers between amorphous silica and largely crystalline hafnia", "design": {"dopant": "In", "codopant": "Ti", "share": 25}, "added_cations_1e14_per_cm2": {"In": 5.44, "Ti": 1.81}, "method": "Learned potentials made this structure. NEP89 quenched the two films, and PET-MAD relaxed them, and then, with every mass set to 25 u, melted the middle of the stack at 5000 K, held it at 3200 K for 4.5 ps, cooled it to 1400 K in 9 ps and then to 100 K, and relaxed it. r²SCAN at 500 eV (PAW, Γ point, dipole correction) then relaxed it for up to 12 steps, towards 0.12 eV/Å. Atoms tagged 0 stayed where the potentials put them, and those tagged 2 moved as one body. The undoped stacks' and crystalline oxides' values were calculated beforehand in the DFT code, with the same PAW files. A threshold shift is the vacuum step of a blank, which is the same stack with a layer of HfO₂, less this stack's.", "check_against_measurements": "This method missed its check: for six elements, differences between mean shifts were 0.32 V off, where 0.25 was allowed and predicting no change gives 0.44. That supports a large change's direction, and not its size. The other quantities are unchecked. No measured shift was compared for In. Measured with Ti alone, in other stacks: about +0.25 V for 1 nm of its oxide (Maeng et al., Applied Physics Letters 96, 082905, 2010).", "limits": "There is no silicon channel, gate metal or fixed charge, and the layer was put at the interface by hand. The potentials have no explicit long-range electrostatics. PET-MAD's energies favour large dipoles more than r²SCAN's do, so it probably exaggerates differences between layers. The slab's free faces can set its gap. The melt's height is fixed by an assumed volume for each oxide, which the added thickness mostly repeats.", "note": "This is one small glass. Its step scatters from glass to glass by 0.6 to 1.2 V, depending on the layer, so only the mean of many is a prediction. A state's shares are as the DFT code divides it among the atoms, and another division would give other shares.", "zero_of_the_shifts": "The blank only adds HfO₂ to HfO₂, which should shift nothing, yet its vacuum step lies 0.26 ± 0.05 V from that of the stack with no layer, for an unknown cause. So the zero of these shifts is unsure by about that much, and those from the blank were mostly more negative than the measured ones. This layer's mean shift is negative from the blank and positive from the stack with no layer, so the calculation doesn't show which way it moves a threshold.", "threshold_shift_of_all_cells_V": {"mean": -0.043, "standard_error": 0.065, "cells": 127, "mean_from_the_stack_with_no_layer": 0.22}, "r2SCAN": {"vacuum_step_hafnia_less_silica_eV": -1.846, "slab_gap_eV": 2.48, "highest_filled_state_shares": {"O": 0.95, "Si": 0.0, "Hf": 0.01, "Ti": 0.0, "In": 0.04}, "lowest_empty_state_shares": {"O": 0.49, "Si": 0.0, "Hf": 0.13, "Ti": 0.01, "In": 0.36}, "threshold_shift_V": 0.206, "largest_force_left_eV_per_angstrom": 0.094, "dopants": {"In": {"effective_coordination_number": 4.46, "oxygen_bond_angstrom": 2.118, "share_of_its_oxygens_on_Si": 0.23, "share_of_its_oxygens_on_Hf": 0.73}, "Ti": {"effective_coordination_number": 3.69, "oxygen_bond_angstrom": 1.82, "share_of_its_oxygens_on_Si": 0.25, "share_of_its_oxygens_on_Hf": 0.75}}, "Si_O_Si_bridges": 44, "oxygens_on_one_Si": 8, "O_O_bonds": 0}, "HSE06_on_that_structure": {"vacuum_step_hafnia_less_silica_eV": -2.005, "slab_gap_eV": 3.585}, "structure_from_the_learned_potentials": {"cell_angstrom": [10.5, 10.5, 29.0], "elements": "O O Si O Si O Si O O O O Si O Si O O Si O O O O O O Si O O O O Si O O O Si Si Si O O Si O O Si O Si O O Si Si O O Si O Si Si O Si Si O O O O O O O O O O O Si O O Si Si O O Hf Hf O O O Hf Hf O O O O Hf Hf O Hf O Hf Hf O O O O O O O Hf Hf O O O O O O O O O Hf Hf O O O Hf Hf O O Hf O Hf O O O O Hf O Hf Hf O Hf Hf O O O O O Hf O Hf O O O Ti O O In In In O O O In O O In In O O O O O Ti O", "tags": "000011001110110101010000001100001000010110110011101011110100011001001010111221221112122122212111212211112111122112121222212221112221122212121221111111111111111111111", "positions_angstrom": [[2.664, 7.051, 7.539], [5.564, 3.476, 8.011], [6.219, 0.589, 7.041], [2.446, 10.055, 8.951], [4.596, 4.272, 11.913], [7.244, 9.608, 12.679], [6.163, 3.412, 6.51], [1.375, 8.033, 5.506], [7.331, 3.566, 15.122], [6.743, 6.775, 10.069], [0.027, 8.068, 12.095], [8.824, 4.387, 7.328], [5.245, 5.748, 11.822], [6.529, 2.759, 13.98], [7.292, 1.156, 8.153], [0.594, 5.533, 11.385], [5.41, 6.345, 6.017], [4.077, 7.089, 9.869], [6.736, 7.254, 5.707], [0.352, 9.97, 10.37], [0.376, 8.959, 7.758], [8.032, 5.595, 8.008], [9.531, 3.603, 8.568], [0.558, 3.048, 8.59], [3.46, 4.846, 8.589], [6.916, 9.828, 6.306], [5.624, 3.528, 12.927], [6.925, 2.624, 10.446], [0.179, 8.973, 6.16], [4.008, 6.889, 5.323], [3.392, 2.081, 8.611], [5.607, 4.732, 5.693], [0.371, 3.918, 11.497], [7.649, 8.38, 6.498], [3.836, 6.4, 8.466], [9.908, 4.815, 6.188], [5.872, 1.86, 6.044], [0.491, 9.649, 11.964], [5.21, 6.528, 7.615], [1.293, 7.663, 9.851], [8.216, 2.469, 11.439], [7.77, 8.082, 8.109], [5.362, 7.0, 10.858], [9.315, 6.875, 9.974], [9.162, 8.438, 5.861], [3.307, 0.58, 7.988], [7.981, 6.816, 9.072], [10.201, 0.203, 12.925], [9.247, 3.678, 11.49], [0.934, 4.253, 6.082], [3.148, 4.426, 12.539], [4.21, 3.451, 8.874], [7.264, 1.138, 9.768], [6.298, 10.463, 10.309], [1.126, 9.155, 9.186], [5.954, 9.829, 11.782], [0.987, 2.714, 5.461], [4.481, 3.522, 10.478], [1.383, 4.032, 7.612], [1.86, 5.415, 5.449], [4.829, 0.07, 7.737], [0.986, 3.157, 10.164], [8.695, 1.112, 10.62], [2.594, 0.757, 6.533], [7.766, 3.491, 6.529], [0.107, 1.34, 17.924], [0.278, 0.039, 5.653], [2.464, 6.873, 5.919], [5.277, 8.38, 11.64], [0.528, 1.597, 7.842], [0.174, 7.004, 10.846], [1.073, 1.298, 6.312], [7.617, 3.786, 19.338], [10.158, 6.944, 20.022], [5.975, 5.068, 19.301], [2.409, 8.636, 23.257], [0.939, 8.639, 21.863], [6.316, 8.849, 18.465], [8.91, 8.648, 21.656], [2.411, 1.634, 23.256], [4.142, 8.528, 19.252], [10.409, 10.363, 20.108], [4.803, 3.582, 20.09], [1.264, 10.388, 23.677], [0.777, 9.626, 15.69], [2.41, 5.132, 23.254], [10.327, 3.386, 22.141], [8.094, 1.416, 17.81], [7.664, 5.138, 23.241], [3.708, 6.885, 23.626], [5.073, 6.887, 22.151], [9.23, 1.395, 19.554], [3.707, 10.386, 23.632], [5.884, 7.043, 15.302], [4.993, 0.075, 16.922], [4.073, 3.859, 15.565], [8.91, 1.637, 21.659], [1.121, 7.818, 17.558], [0.942, 5.135, 21.858], [5.071, 10.387, 22.153], [9.241, 5.057, 19.465], [9.356, 8.975, 18.263], [2.481, 9.812, 19.296], [7.66, 6.434, 19.48], [3.656, 8.641, 21.671], [2.806, 2.166, 17.814], [9.521, 4.2, 17.582], [4.083, 5.346, 18.25], [7.898, 9.709, 15.828], [6.186, 8.638, 21.857], [5.074, 3.386, 22.15], [7.582, 3.419, 17.084], [10.134, 3.228, 20.029], [6.188, 1.635, 21.864], [4.902, 0.047, 19.9], [10.329, 6.887, 22.139], [0.847, 8.524, 19.311], [8.961, 6.89, 23.609], [6.517, 10.385, 23.675], [7.663, 8.638, 23.242], [8.914, 5.139, 21.656], [2.284, 8.162, 16.022], [1.263, 3.387, 23.677], [8.959, 10.39, 23.619], [3.66, 1.634, 21.67], [5.76, 2.389, 17.56], [8.012, 8.468, 19.596], [2.577, 6.324, 15.33], [7.665, 1.636, 23.246], [10.325, 10.39, 22.144], [3.708, 3.382, 23.626], [4.287, 1.96, 16.165], [6.297, 0.531, 18.414], [6.188, 5.138, 21.856], [6.518, 3.39, 23.672], [1.266, 6.884, 23.672], [2.478, 7.191, 19.738], [8.958, 3.388, 23.612], [9.707, 10.319, 16.656], [3.66, 5.133, 21.67], [0.918, 3.169, 17.618], [0.942, 1.638, 21.862], [6.519, 6.889, 23.67], [5.734, 1.579, 14.752], [2.992, 5.426, 19.664], [7.73, 2.082, 12.988], [9.488, 1.33, 15.287], [5.795, 8.85, 16.056], [4.688, 5.745, 16.226], [2.355, 4.471, 14.36], [2.03, 9.831, 12.487], [1.187, 3.335, 15.695], [3.724, 9.169, 14.802], [0.723, 1.685, 14.244], [7.671, 0.028, 19.897], [3.866, 8.092, 17.332], [8.31, 0.146, 13.956], [3.208, 1.307, 19.61], [6.466, 5.035, 17.354], [0.844, 3.344, 12.948], [2.82, 1.334, 14.569], [1.573, 4.578, 18.961], [5.038, 6.829, 20.078], [3.405, 10.381, 13.534], [4.806, 0.258, 12.465]]}, "structure_after_r2SCAN": {"cell_angstrom": [10.5, 10.5, 29.0], "elements": "O O Si O Si O Si O O O O Si O Si O O Si O O O O O O Si O O O O Si O O O Si Si Si O O Si O O Si O Si O O Si Si O O Si O Si Si O Si Si O O O O O O O O O O O Si O O Si Si O O Hf Hf O O O Hf Hf O O O O Hf Hf O Hf O Hf Hf O O O O O O O Hf Hf O O O O O O O O O Hf Hf O O O Hf Hf O O Hf O Hf O O O O Hf O Hf Hf O Hf Hf O O O O O Hf O Hf O O O Ti O O In In In O O O In O O In In O O O O O Ti O", "tags": "000011001110110101010000001100001000010110110011101011110100011001001010111221221112122122212111212211112111122112121222212221112221122212121221111111111111111111111", "positions_angstrom": [[2.664, 7.051, 7.539], [5.564, 3.476, 8.011], [6.219, 0.589, 7.041], [2.446, 10.055, 8.951], [4.602, 4.248, 11.884], [7.264, 9.543, 12.644], [6.163, 3.412, 6.51], [1.375, 8.033, 5.506], [7.383, 3.533, 15.021], [6.741, 6.768, 10.074], [0.016, 8.038, 12.075], [8.824, 4.387, 7.328], [5.219, 5.737, 11.817], [6.563, 2.727, 13.9], [7.292, 1.156, 8.153], [0.611, 5.519, 11.365], [5.41, 6.345, 6.017], [4.073, 7.091, 9.867], [6.736, 7.254, 5.707], [0.33, 9.946, 10.342], [0.376, 8.959, 7.758], [8.032, 5.595, 8.008], [9.531, 3.603, 8.568], [0.558, 3.048, 8.59], [3.46, 4.846, 8.589], [6.916, 9.828, 6.306], [5.643, 3.514, 12.884], [6.938, 2.602, 10.41], [0.179, 8.973, 6.16], [4.008, 6.889, 5.323], [3.392, 2.081, 8.611], [5.607, 4.732, 5.693], [0.38, 3.908, 11.476], [7.649, 8.38, 6.498], [3.836, 6.4, 8.466], [9.908, 4.815, 6.188], [5.872, 1.86, 6.044], [0.493, 9.607, 11.924], [5.21, 6.528, 7.615], [1.301, 7.652, 9.838], [8.245, 2.476, 11.377], [7.77, 8.082, 8.109], [5.355, 6.988, 10.854], [9.316, 6.86, 9.96], [9.162, 8.438, 5.861], [3.307, 0.58, 7.988], [7.976, 6.812, 9.068], [10.216, 0.167, 12.879], [9.251, 3.7, 11.448], [0.934, 4.253, 6.082], [3.138, 4.344, 12.475], [4.21, 3.451, 8.874], [7.294, 1.114, 9.754], [6.36, 10.411, 10.276], [1.13, 9.145, 9.171], [5.983, 9.799, 11.743], [0.987, 2.714, 5.461], [4.52, 3.498, 10.458], [1.383, 4.032, 7.612], [1.86, 5.415, 5.449], [4.829, 0.07, 7.737], [0.998, 3.14, 10.156], [8.74, 1.12, 10.575], [2.594, 0.757, 6.533], [7.766, 3.491, 6.529], [0.155, 1.2, 17.813], [0.278, 0.039, 5.653], [2.464, 6.873, 5.919], [5.263, 8.371, 11.631], [0.528, 1.597, 7.842], [0.176, 6.983, 10.822], [1.073, 1.298, 6.312], [7.666, 3.658, 19.207], [10.226, 6.789, 19.879], [6.036, 4.945, 19.158], [2.455, 8.491, 23.113], [0.984, 8.494, 21.72], [6.357, 8.713, 18.314], [8.955, 8.502, 21.512], [2.457, 1.489, 23.112], [4.2, 8.379, 19.093], [10.452, 10.211, 19.972], [4.834, 3.49, 19.945], [1.309, 10.242, 23.534], [0.813, 9.552, 15.563], [2.456, 4.987, 23.11], [10.372, 3.24, 21.997], [8.148, 1.289, 17.694], [7.709, 4.993, 23.097], [3.754, 6.74, 23.483], [5.119, 6.742, 22.007], [9.277, 1.249, 19.425], [3.752, 10.24, 23.488], [5.941, 6.955, 15.146], [5.011, -0.034, 16.789], [4.093, 3.764, 15.468], [8.956, 1.492, 21.515], [1.146, 7.671, 17.403], [0.987, 4.99, 21.714], [5.116, 10.241, 22.01], [9.286, 4.929, 19.332], [9.397, 8.852, 18.124], [2.524, 9.646, 19.131], [7.72, 6.31, 19.346], [3.701, 8.495, 21.527], [2.85, 2.025, 17.684], [9.572, 4.076, 17.464], [4.151, 5.245, 18.089], [7.905, 9.642, 15.734], [6.231, 8.492, 21.714], [5.12, 3.24, 22.007], [7.648, 3.29, 16.963], [10.192, 3.082, 19.884], [6.233, 1.49, 21.72], [4.941, -0.089, 19.751], [10.374, 6.742, 21.996], [0.894, 8.364, 19.158], [9.006, 6.745, 23.465], [6.563, 10.239, 23.532], [7.708, 8.493, 23.099], [8.959, 4.993, 21.512], [2.318, 8.072, 15.887], [1.309, 3.242, 23.534], [9.004, 10.244, 23.475], [3.705, 1.488, 21.526], [5.817, 2.266, 17.454], [8.045, 8.348, 19.452], [2.615, 6.256, 15.193], [7.71, 1.49, 23.103], [10.371, 10.244, 22.0], [3.753, 3.237, 23.483], [4.317, 1.871, 16.063], [6.339, 0.403, 18.263], [6.233, 4.993, 21.713], [6.564, 3.245, 23.528], [1.311, 6.739, 23.528], [2.545, 7.043, 19.582], [9.004, 3.243, 23.468], [9.736, 10.208, 16.539], [3.705, 4.987, 21.527], [0.959, 3.031, 17.527], [0.987, 1.492, 21.718], [6.565, 6.743, 23.527], [5.807, 1.522, 14.669], [3.073, 5.277, 19.513], [7.758, 2.058, 12.91], [9.506, 1.277, 15.229], [5.835, 8.766, 15.882], [4.775, 5.643, 16.071], [2.358, 4.397, 14.296], [2.042, 9.767, 12.403], [1.226, 3.22, 15.621], [3.768, 9.08, 14.665], [0.761, 1.601, 14.179], [7.702, -0.111, 19.765], [3.902, 7.976, 17.181], [8.31, 0.143, 13.885], [3.209, 1.125, 19.474], [6.541, 4.916, 17.218], [0.826, 3.301, 12.917], [2.864, 1.239, 14.488], [1.647, 4.437, 18.83], [5.106, 6.701, 19.937], [3.435, 10.314, 13.423], [4.856, 0.266, 12.402]]}, "run_times": ["melt and quench of 2 cells with the learned potential PET-MAD, 64 runs (165 atoms): 2,012 to 5,506 s each on 4 vCPUs (AMD EPYC, Intel Xeon).", "r²SCAN relaxation, 127 runs (165 atoms): 102 to 1,129 s each on 16 vCPUs (AMD EPYC, Intel Xeon).", "HSE06 single point, 4 runs (165 atoms): 474 to 1,427 s each on 16 vCPUs (AMD EPYC, Intel Xeon)."]}